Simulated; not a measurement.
{"formula": "C7H3Cl2NO", "space_group": "P-1", "property": "relaxed structure and formation energy", "method": {"name": "r²SCAN+rVV10", "program": "dft", "known_error": "On molecular and organic crystals with hydrogen in our tests, none with a Hubbard U, it put 14 formation energies 0.1 eV per atom below their measured enthalpies, and made volumes 5% too small, on average. Its competing phases and elements may have used any of our builds. Put on one zero, their energies agreed within 0.13 meV per atom in nine of ten, but about one magnetic run in fifty ended in another state."}, "notes": ["The hull is built from a list of measured and predicted phases of these elements, in the same method. Most of those were relaxed by a learned potential and then loosely by DFT, which in a few left the potential's cell as it was.", "The formation energy leaves out zero-point energy, which matters with so much hydrogen.", "The cohesive energy is relative to free atoms, and not to free molecules.", "An organic compound can lie far above the hull and still keep, since its bonds change only over high barriers.", "The groups are judged by their atoms' distances, and leave out bonds to metals.", "A label such as C1 counts that element's sites, in the structure's order.", "The formation energy is relative to graphite, H₂ molecules, O₂ molecules, N₂ molecules and Cl₂ molecules.", "Our list of phases has no other structure of this formula, so none was compared.", "In a crystal of molecules, the gap in r²SCAN+rVV10 was typically 35 to 45% narrower than by G₀W₀ in our tests."], "values": {"formation_energy_eV_per_atom": -0.114, "energy_above_hull_meV_per_atom": 298, "cohesive_energy_eV_per_atom": 5.2, "band_gap_eV": 3.27, "gap_is_direct": false, "least_direct_gap_eV": 3.38, "density_g_per_cm3": 1.78, "volume_Å3_per_atom": 12.55, "magnetic_order": "none", "covalent_groups_of_non_metals_per_formula_unit": {"C7H3Cl2NO": 1}, "dimensions_of_bonding": 0, "is_polar": false, "nearest_neighbours_Å": {"H–O": 0.99, "C–H": 1.08, "C–N": 1.16, "C–O": 1.32, "C–C": 1.38, "C–Cl": 1.72}, "neighbours": {"C1, C5, C11 and C13": "1 H at 1.08 Å and 2 C at 1.38 to 1.40 Å (C–C–C 119 to 120°)", "C2, C6, C12 and C14": "2 C at 1.38 to 1.41 Å (122° apart) and 1 Cl at 1.72 to 1.73 Å", "C3 and C7": "1 N at 1.16 Å and 1 C at 1.41 to 1.42 Å (N–C–C 179°)", "C4 and C8": "3 C at 1.40 to 1.42 Å", "C9 and C10": "1 O at 1.32 Å and 2 C at 1.41 Å", "H1, H2, H5 and H6": "1 C at 1.08 Å", "H3 and H4": "1 O at 0.99 Å, facing 1 N at 1.82 Å (O–H···N 147 to 149°)", "O1 and O2": "1 H at 0.99 Å and 1 C at 1.32 Å", "N1 and N2": "1 C at 1.16 Å", "Cl1, Cl2, Cl3 and Cl4": "1 C at 1.72 to 1.73 Å"}, "lowest_mixture_of_other_formulas": [{"formula": "C", "share_of_atoms": 0.434}, {"formula": "NH4Cl", "space_group": "P-43m", "share_of_atoms": 0.321, "formation_energy_eV_per_atom": -0.706, "structure_is_from": "the Materials Project"}, {"formula": "C2Cl6", "space_group": "Pnma", "share_of_atoms": 0.119, "formation_energy_eV_per_atom": -0.301, "structure_is_from": "the Materials Project"}, {"formula": "CO2", "space_group": "Pa-3", "share_of_atoms": 0.107, "formation_energy_eV_per_atom": -1.384, "structure_is_from": "the Materials Project"}, {"formula": "N2", "space_group": "P4_2/mnm", "share_of_atoms": 0.018, "formation_energy_eV_per_atom": -0.047, "structure_is_from": "the Materials Project"}], "energy_above_that_mixture_meV_per_atom": 298}, "structure": {"cell": {"a": 7.139, "b": 8.918, "c": 12.017, "alpha": 78.49, "beta": 75, "gamma": 73.76}, "sites": [["C", "2i", 0.1144, 0.2554, 0.143], ["C", "2i", 0.1445, 0.4057, 0.1215], ["C", "2i", 0.1758, 0.0005, 0.0773], ["C", "2i", 0.1997, 0.1566, 0.0569], ["C", "2i", 0.235, 0.1707, 0.435], ["C", "2i", 0.2428, 0.0112, 0.4577], ["C", "2i", 0.2484, 0.4092, 0.4997], ["C", "2i", 0.2498, 0.2468, 0.5222], ["C", "2i", 0.2524, 0.465, 0.0142], ["C", "2i", 0.2636, 0.9233, 0.5667], ["C", "2i", 0.2745, 0.1623, 0.631], ["C", "2i", 0.2828, 0.0031, 0.6516], ["C", "2i", 0.3101, 0.2111, 0.9494], ["C", "2i", 0.3325, 0.3635, 0.9285], ["H", "2i", 0.0236, 0.2165, 0.225], ["H", "2i", 0.2218, 0.2351, 0.3499], ["H", "2i", 0.2173, 0.6761, 0.0508], ["H", "2i", 0.2572, 0.7193, 0.5316], ["H", "2i", 0.2909, 0.2207, 0.6974], ["H", "2i", 0.3763, 0.1345, 0.8829], ["O", "2i", 0.2672, 0.7713, 0.5945], ["O", "2i", 0.2815, 0.609, 0.9886], ["N", "2i", 0.16, 0.872, 0.0932], ["N", "2i", 0.2485, 0.5413, 0.4834], ["Cl", "2i", 0.0477, 0.5265, 0.229], ["Cl", "2i", 0.2351, 0.9128, 0.3496], ["Cl", "2i", 0.324, 0.8938, 0.7822], ["Cl", "2i", 0.4597, 0.4339, 0.7948]], "relaxed_in": "r²SCAN+rVV10", "before_relaxation": {"source": "a measured one from the Crystallography Open Database", "space_group": "P-1", "cell": {"a": 7.332, "b": 8.999, "c": 12.221, "alpha": 78.65, "beta": 74.39, "gamma": 74.23}, "sites": [["C", "2i", 0.1181, 0.2597, 0.1392], ["C", "2i", 0.1481, 0.4089, 0.1172], ["C", "2i", 0.1784, 0.0046, 0.0755], ["C", "2i", 0.2018, 0.1624, 0.0544], ["C", "2i", 0.2391, 0.1721, 0.4348], ["C", "2i", 0.2443, 0.0146, 0.458], ["C", "2i", 0.2496, 0.4113, 0.4986], ["C", "2i", 0.2519, 0.2467, 0.5206], ["C", "2i", 0.2521, 0.4668, 0.0116], ["C", "2i", 0.262, 0.9291, 0.5642], ["C", "2i", 0.2745, 0.1644, 0.6271], ["C", "2i", 0.2812, 0.0075, 0.648], ["C", "2i", 0.3077, 0.2165, 0.9488], ["C", "2i", 0.33, 0.3671, 0.9276], ["H", "2i", 0.042, 0.2242, 0.2108], ["H", "2i", 0.227, 0.2281, 0.3616], ["H", "2i", 0.2289, 0.6597, 0.0429], ["H", "2i", 0.2521, 0.7422, 0.5364], ["H", "2i", 0.2852, 0.2164, 0.6848], ["H", "2i", 0.3647, 0.1496, 0.8913], ["O", "2i", 0.2645, 0.7769, 0.5923], ["O", "2i", 0.2823, 0.6114, 0.986], ["N", "2i", 0.165, 0.8784, 0.0903], ["N", "2i", 0.2477, 0.5403, 0.4832], ["Cl", "2i", 0.0521, 0.5287, 0.2237], ["Cl", "2i", 0.2345, 0.9167, 0.3516], ["Cl", "2i", 0.3161, 0.9007, 0.7771], ["Cl", "2i", 0.4564, 0.4361, 0.795]]}}, "measured": ["Measured at 174 K: a = 7.332 Å, b = 8.999 Å, c = 12.221 Å, α = 78.65°, β = 74.39° and γ = 74.23° (Britton, Acta Crystallographica B, 2006; COD 2100366). The relaxed volume is 5.1% smaller. In the measured cell, the relaxed fractional coordinates put every atom but H within 0.10 Å of its measured place, and every H within 0.22 Å. A measured place of H is often rough, above all where it was found with X-rays, which hardly see H and put it too near the atom that it is bonded to."], "notes_on_the_results": {"notes": ["DFT reaches this structure both by itself and after a learned potential has taken the relaxation's first steps. No distortion of lower symmetry was looked for, except any that an order of spins or orbitals brings, so the crystal may be unstable against one.", "Its volume ends 5% smaller than in the measured structure from which it began. The calculation leaves out thermal and zero-point expansion.", "The strongest bonds, judged by their lengths, form separate C₇H₃ONCl₂ groups, and the shortest contact between those is H–N at 1.82 Å. Between atoms other than H it is O–N at 2.70 Å.", "No moments survive from a start with parallel spins.", "The band gap is indirect, from the zone-boundary point k = (0.5, 0, 0) to Γ. The least direct gap lies at a point near k = (0.22, 0.04, −0.07). Here k is in the reciprocal axes of the conventional cell."]}, "run_times": {"relaxation_and_ground_state": ["The learned potential PET-MAD, first guess at the structure, which DFT may not use (56 atoms): 35 s on 4 vCPUs (AMD EPYC).", "r²SCAN+rVV10 single point, 2 runs (56 atoms, 18 k-points, spin-polarised): 17 to 24 s each on 16 vCPUs (AMD EPYC).", "r²SCAN+rVV10 relaxation, 4 runs (56 atoms): from 9 s (18 k-points, 2 steps) to 43 s (72 k-points, 2 steps) on 16 vCPUs (AMD EPYC), summing to 1.9 min.", "r²SCAN+rVV10 single point with band energies, 3 runs (56 atoms, 18 k-points): from 12 s (bands at 15 k-points) to 32 s (bands at 95 k-points) on 16 vCPUs (AMD EPYC), summing to 58 s.", "Together these used 60 vCPU-minutes."]}}